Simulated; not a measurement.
{"formula": "LaFeGa", "space_group": "C2/m", "property": "electric field gradients and quadrupole couplings", "method": {"name": "r²SCAN", "program": "dft", "known_error": "In our tests on 74 crystals, none a known magnet or with a U, 83 quadrupole couplings lay typically 10% from the measured ones, but small ones can be far off, and in four salts with nearly degenerate d orbitals Fe's Mössbauer splittings were mostly 1.6 to 3 times too large."}, "notes": ["The gradients are for atoms at rest. Vzz is the tensor's principal value of largest size. A coupling is the size of eQVzz/h, for the isotope's tabulated quadrupole moment Q (Stone, IAEA, INDC(NDS)-0833, 2021).", "The gradients are those of the magnetic state, whose order, uneven filling of the orbitals or slight distortion can give a site a gradient or an asymmetry that the structure's symmetry forbids. Where it makes a site's atoms differ, the largest is given. An NQR line leaves out the hyperfine field of that order, which would split it.", "The remaining notes are on the crystal's structure and ground state.", "r²SCAN puts the magnetic metals Cr, Fe and Co too low in energy beside many of their compounds, so one that has been made can seem unstable, most of all where that element is among its competing phases.", "r²SCAN can give a metal moments that are too large, or that the real one lacks, and can choose the wrong order."], "caution": "Some of these results are doubtful; see the notes after them.", "structure": {"cell": {"a": 11.953, "b": 4.213, "c": 5.271, "beta": 102.53}, "sites": [["La", "4i", 0.114, 0, 0.3294], ["Fe", "4i", 0.2081, 0, 0.8999], ["Ga", "4i", 0.4059, 0, 0.1735]], "relaxed_in": "r²SCAN", "starting_structure": "a calculated one from the Alexandria database"}, "values": {"sites": {"La": {"Vzz_1e21_V_per_m2": 4.33, "asymmetry": 0.72, "isotope": "139La", "quadrupole_coupling_size_MHz": 21.6, "highest_NQR_line_MHz": 4.37}, "Fe": {"Vzz_1e21_V_per_m2": 7.6, "asymmetry": 0.9}, "Ga": {"Vzz_1e21_V_per_m2": 8.34, "asymmetry": 0.59, "Vzz_axis": "at 83° to its shortest bond (to Fe)", "isotope": "69Ga", "quadrupole_coupling_size_MHz": 34.5, "highest_NQR_line_MHz": 18.2}}}, "ground_state": {"method": "r²SCAN", "program": "dft", "energy_above_hull_meV_per_atom": 184, "magnetic_order": "ferromagnetic"}, "notes_on_the_results": {"notes": ["By Löwdin's projections, Ga's p orbital along the axis of Vzz holds 0.74 electrons, and the two across it 0.86 each on average. These counts move charge from anions to cations, so they compare only between sites with like neighbours, and to about 0.03 electron. In our tests an imbalance of under 0.2 electron followed the gradient poorly.", "At La and Fe, a coarser mesh of k-points may change the gradient by up to a quarter, or by 0.04 × 10²¹ V/m² where it is small.", "Where the asymmetry is near 1, Vzz's sign and axis say little."]}, "run_times": {"this_property": ["r²SCAN single point with electric field gradients, 2 runs (6 atoms, spin-polarised): 1.9 min (1,536 k-points) and 2.7 min (3,120 k-points) on 16 vCPUs (Intel Xeon).", "r²SCAN single point (6 atoms, 768 k-points, spin-polarised): 62 s on 16 vCPUs (Intel Xeon).", "Together these used 91 vCPU-minutes."]}}